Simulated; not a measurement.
{"formula": "K4Si23", "space_group": "Pm-3n", "property": "orbital make-up of the electronic states", "method": {"name": "r²SCAN, with Löwdin's projections of the states", "program": "our DFT code", "known_error": "In our tests on 61 crystals, our DFT code and VASP agreed within 0.05 eV on a centre and 1 point on a share nine times in ten, but another choice of orbitals often changes a share by 10 to 60% of itself, and typically moves a centre by 0.1 eV, or by 0.3 for an early metal's d and 0.7 for a metal's p."}, "notes": ["Our DFT code projects the states on free atoms' orbitals, made orthogonal by Löwdin's method, and our own script averages over energy, so counts and shares are approximate.", "A shell's centre is the mean energy of the middle 80% of its filled states, over all its element's atoms, and its marks are the means around their 10% and 90% points. Its count includes its share of the bonds, so a formally empty shell has one too.", "Energies are from the Fermi level, and states are counted down to −17 eV. A shell may have gaps between its marks, so its centre is a mean and needn't be a level. Weight in a distant band can pull a mark far out, and the centre too.", "Densities of states are of both spins, and are converged to about 5%, except beside narrow peaks and in dips. Those at the Fermi level are averaged over about 0.1 eV, so beside a steep edge they take in its tail.", "The empty d shell of K isn't projected on, though those of Ca, Sr and Ba are. So the other atoms' figures take in part of that weight, and can read up to about a fifth higher than they would beside one of those three.", "The rest of the states lies in shells that aren't named, such as most elements' outer s, or in no orbital, as between the atoms. Most metals' empty p shells aren't projected on, so their neighbours' counts and shares take in part of that weight."], "values": {"filled_shells": {"K 3p": {"electrons_per_atom": 6.0, "centre_eV": -15.74, "lower_mark_eV": -15.8, "upper_mark_eV": -15.6}, "Si 3p": {"electrons_per_atom": 2.9, "centre_eV": -4.7, "lower_mark_eV": -9.6, "upper_mark_eV": -2.2}}, "states_at_the_fermi_level_per_eV_per_atom": 0.37, "mean_states_per_eV_per_atom_in_ranges_from_the_fermi_level": {"−1.5 to 0 eV": 0.099, "−0.3 to 0 eV": 0.25, "0 to 0.3 eV": 0.37, "0 to 1.5 eV": 0.48}, "shares_at_the_fermi_level_percent": {"Si 3p": 67, "the rest": 33}, "states_at_the_fermi_level_per_eV_per_atom_of_its_element": {"Si 3p": 0.29}}, "structure": {"cell": {"a": 10.294}, "sites": [["K", "2a", 0, 0, 0], ["K", "6c", 0.25, 0, 0.5], ["Si", "6d", 0.25, 0.5, 0], ["Si", "16i", 0.1849, 0.1849, 0.1849], ["Si", "24k", 0, 0.1186, 0.3066]], "relaxed_in": "r²SCAN", "starting_structure": "a calculated one from the Materials Project"}, "ground_state": {"method": "r²SCAN", "program": "our DFT code", "energy_above_hull_meV_per_atom": 11, "magnetic_order": "none"}, "notes_on_the_results": {"notes": ["Within 1.5 eV of the Fermi level the density of states, per eV and atom and averaged over about 0.1 eV, is highest (0.61) at +0.75 eV. Unaveraged, it is under 0.002, as in a gap or a very light band, from about −2.03 to −0.68 eV.", "The remaining notes are on the crystal's structure and ground state.", "The ground state's Fermi level lies about 0.7 eV above a gap of about 1.3 eV, with 8 electrons between them for every 54 atoms."]}, "run_times": {"this_property": ["Our DFT code, r²SCAN single point with density of states (54 atoms, 4×4×4 k-mesh, 7×7×7 k-mesh for the density of states): 70 s on 16 vCPUs (AMD EPYC)."]}}